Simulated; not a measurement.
{"formula": "Ti3Mn2RuSi3", "space_group": "Amm2", "property": "surface energy and work function", "of": {"face": "(0 1 1)", "terminations": ["Ti, with Si at 0.45 Å and Ru at 0.94 Å beneath it as cut", "Ti, with Si at 0.42 Å and Mn at 0.86 Å beneath it as cut"]}, "method": {"name": "r²SCAN on a slab", "program": "dft", "known_error": "In our r²SCAN tests on four faces of Fe and Ni, work functions were 0.25 to 1.0 eV too low, and Fe's mean surface energy matched measurement; other magnets' are untested."}, "notes": ["The slab was started in the crystal's magnetic order, and no other was tried at the face.", "The surface stress is rough: in our test on one face of a metal, it went from 0.8 to 1.9 N/m with the mesh and the thickness.", "The moments are sizes, for each element's outermost atoms, however deep those lie. Each is within a sphere whose radius is about 0.4 of its atom's shortest bond, so a change in that bond at the face changes the value by that alone.", "The slab's two sides differ, so its energy and stress are their means, and any pair of numbers is in the order of the terminations.", "The slab is bare and stoichiometric. A learned potential (PET-OMat) chose its cut and starting positions, from which r²SCAN relaxed it, with its middle held. A reconstruction may have been missed, and no other thickness was tried.", "The remaining notes are on the crystal's structure and ground state.", "r²SCAN can give a metal moments that are too large, or that the real one lacks, and can choose the wrong order."], "values": {"mean_surface_energy_J_per_m2": 2.59, "work_function_eV": [4.26, 3.91], "mean_tensile_surface_stress_averaged_over_directions_N_per_m": 2.0, "outer_atoms_move_out_from_slab_middle_A": [{"Ti": -0.18}, {"Ti": -0.06}], "moment_within_spheres_of_topmost_atoms_μB": [{"Ti": 0.49, "Mn": 2.58}, {"Ti": 0.66, "Mn": 3.49}], "their_moment_within_spheres_in_the_crystal_μB": [{"Ti": 0.41, "Mn": 2.31}, {"Ti": 0.01, "Mn": 2.31}]}, "structure": {"cell": {"a": 3.369, "b": 11.249, "c": 6.54}, "sites": [["Ti", "2a", 0, 0, 0], ["Ti", "4d", 0, 0.2084, 0.3851], ["Mn", "4e", 0.5, 0.1286, 0.7194], ["Ru", "2b", 0.5, 0, 0.3433], ["Si", "2a", 0, 0, 0.5993], ["Si", "4e", 0.5, 0.1659, 0.091]], "relaxed_in": "r²SCAN", "starting_structure": "a calculated one from the Open Quantum Materials Database", "slab": {"atoms": 36, "thickness_A": 11.3, "surface_cell": {"a": 3.37, "b": 13.01, "gamma": 90.0}}}, "ground_state": {"method": "r²SCAN", "program": "dft", "energy_above_hull_meV_per_atom": 30, "magnetic_order": "ferrimagnetic"}, "notes_on_the_results": {"notes": ["The cut breaks 18.3 Ti–Si (2.58 to 2.60 Å), 18.3 Ti–Ti (3.36 to 3.44 Å), 9.1 Ti–Mn (2.71 to 2.72 Å), 9.1 Ti–Ru (2.81 Å), 4.6 Mn–Si (2.46 to 2.47 Å) and 4.6 Ru–Si (2.49 Å) bonds per nm², for the two new faces together.", "Another cut of this face gives 2.31 J/m², as the mean of its two sides."]}, "run_times": {"this_property": ["The learned potential PET-OMat, first guess at the structure, which DFT may not use (18 atoms): 10 s on 4 vCPUs (Intel Xeon).", "The learned potential PET-OMat, screening and relaxations of candidate slabs, 3 runs (at most 96 atoms): from 51 s (1 face) to 4.9 min (12 faces) on 16 vCPUs (AMD EPYC), summing to 7.6 min.", "r²SCAN relaxation in a fixed cell, 5 runs (spin-polarised, cell with vacuum): from 72 s (18 atoms, 66 k-points, 5 steps) to 8.9 min (90 atoms, 15 k-points, 7 steps) on 16 vCPUs, summing to 17 min.", "r²SCAN single point, 9 runs (spin-polarised): from 73 s (18 atoms, 918 k-points) to 8.4 min (90 atoms, 32 k-points, cell with vacuum) on 16 vCPUs, summing to 30 min.", "Together these used 14 vCPU-hours.", "These runs were for 5 cuts of its faces together."]}}